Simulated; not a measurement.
{"formula": "Sr2Fe2O5", "space_group": "Ima2", "property": "lattice thermal conductivity", "of": {"temperature_K": 600}, "method": {"name": "the phonons' Boltzmann equation with three-phonon, four-phonon and isotope scattering but none by spins, and wave-like tunnelling between branches, on forces from r²SCAN+U", "program": "The DFT code, phono3py 4.13 and FourPhonon 1.3, with our own scripts for the force constants", "known_error": "In our tests near 300 K, some in PBEsol, crystals that were too anharmonic for this method or had imaginary modes came out at 0.3 to 4 times the measured value."}, "notes": ["The crystal is taken as perfectly ordered, and any mixing of its elements on one kind of site, as in a solid solution, would usually lower the conductivity, and greatly if their masses differ widely.", "The forces are those of the antiferromagnetic state that was calculated, at 0 K. Heat that the spins carry is left out, and so is their scattering of phonons. That scattering would lower the lattice's part, above all where the spins are disordered. In our test at 300 K, MnF₂, MnO and MnTe, and NiO and Fe₂O₃ with a U, came out at 0.7 to 1.4 times their measured conductivities, but Cr₂O₃ at 3.4 times.", "An element's sites are numbered in the order in which the structure lists them.", "Wavevectors q are in the reciprocal axes of the conventional cell.", "The remaining notes are on the crystal's structure and ground state.", "In our tests on oxides, the gap in r²SCAN with a U missed measured ones by 0.5 eV on average, and was about as often too wide as too narrow.", "r²SCAN+U can choose the wrong magnetic order, or give one to a crystal that really has none."], "caution": "Some of these results are doubtful; see the notes after them.", "structure": {"cell": {"a": 15.473, "b": 5.708, "c": 5.543}, "sites": [["Sr", "8c", 0.1087, 0.017, 0], ["Fe", "4a", 0, 0, 0.4953], ["Fe", "4b", 0.25, 0.5683, 0.0356], ["O", "4b", 0.25, 0.6408, 0.3698], ["O", "8c", 0.0086, 0.7474, 0.2468], ["O", "8c", 0.1397, 0.0514, 0.4808]], "relaxed_in": "r²SCAN+U (U = 2.5 eV on Fe)", "starting_structure": "a calculated one from the Materials Project"}, "values": {"conductivity_W_per_m_K": null}, "ground_state": {"method": "r²SCAN+U", "program": "dft", "energy_above_hull_meV_per_atom": 0, "magnetic_order": "antiferromagnetic"}, "notes_on_the_results": {"notes": ["The conductivity isn't settled, since at 600 K the calculated widths of its phonons are on average 16.8% of their frequencies, counting none as over 100%, and we trust this perturbation theory only up to 8%. Without four-phonon scattering, whose calculated rates are unsure once they are so high, the mean width would be 10.4%. The fitted force constants give no imaginary phonon.", "The solution itself came to 1.33 W/(m K), as a mean over directions. That and the figures below may be far off, and count as no values. In our tests, crystals that were too anharmonic mostly came out at 0.4 to 0.9 times their measured conductivities, but CuI at 4 times. The force constants were fitted to the forces in 40 randomly displaced supercells, with Born charges found by perturbation theory with PBEsol+U, on the crystal as relaxed in that, with a U of 3.5 eV on Fe.", "By direction, the solution came to 1.32 W/(m K) along a, 1.24 along b and 1.43 along c.", "The heat capacity is 2.88 MJ/(m³ K). In displacements as large as classical thermal motion's, the cubic forces are 24% of the harmonic ones. The strongest bonds set that figure, which says little of a loosely held atom. Over all the modes, most of which carry little heat, the phonons' widths are on average 16.8% of their frequencies, and would be 10.4% without four-phonon scattering. Four-phonon collisions make 29% of the scattering of those that carry the heat.", "Half of the heat is carried by phonons below 54 cm⁻¹, and nine tenths below 454, in a spectrum that reaches 699. Half is carried by free paths of over 5.3 nm, in modes that hold 0.34% of the heat capacity. Half is carried by phonons that are faster than 3.1 km/s, and half by those that live longer than 1.5 ps. These medians follow whichever modes still carry the heat, so more scattering can raise them.", "By frequency, in steps of 100 cm⁻¹ from zero, the shares of the heat are 66, 8, 7, 6, 8 and 4%, with 3% above 600. By branch, counted from the lowest at each wavevector, the first 6 carry 21, 25, 18, 1, 1 and 1%, and the other 48 together 32%.", "These are the 8 modes with the largest shares of the heat on this mesh of 378 wavevectors, each with its number of equivalent wavevectors, its frequency, speed and lifetime, and their joint share: branch 1 at q = (1/3, 0, 0), ×2, 25 cm⁻¹, 3.3 km/s, 26 ps, 7.4%; branch 3 at q = (0, 0, 1/9), ×2, 43 cm⁻¹, 6.2 km/s, 7.5 ps, 6.5%; branch 1 at q = (0, 0, 1/9), ×2, 21 cm⁻¹, 3.1 km/s, 21 ps, 4.8%; branch 2 at q = (1/3, 1/7, 1/9), ×8, 45 cm⁻¹, 3.3 km/s, 4.8 ps, 4.3%; branch 2 at q = (0, 1/7, 1/9), ×4, 37 cm⁻¹, 3.3 km/s, 6.9 ps, 3.6%; branch 2 at q = (1/3, 1/7, 0), ×4, 36 cm⁻¹, 3.1 km/s, 7.4 ps, 3.4%; branch 1 at q = (0, 1/7, 0), ×2, 26 cm⁻¹, 3.1 km/s, 10 ps, 3.1%; branch 3 at q = (0, 1/7, 0), ×2, 51 cm⁻¹, 5.6 km/s, 2.3 ps, 2.2%. The modes nearest Γ also stand for the longer waves that the mesh misses, so their shares, and those of the lowest frequencies, depend on the mesh. The four-phonon rates are sampled at random, so the lifetime and share of a mode that is scattered mostly that way can be far off.", "It would be 30% higher without four-phonon scattering, the same with one isotope of each element, and the same by relaxation times, which treat every collision as resisting the flow. Tunnelling between modes gives 53% of it, or 0.71 W/(m K), which is left out of the shares of the heat above. Our own correction for the longest sound waves, which phono3py's mesh samples poorly, gives 8% of the conductivity. In grains of 100 nm, whose walls scatter every phonon, it is 1.24 W/(m K), or 93% as much. That includes 0.71 W/(m K) of tunnelling, which was calculated again with the walls' scattering added to the modes' widths. Of the heat in those grains, tunnelling aside, half is carried below 63 cm⁻¹ and nine tenths below 477, and the lowest three branches carry 59%. With tunnelling, the conductivity within such a grain is 1.21 W/(m K) along a, 1.18 along b and 1.31 along c. Tunnelling isn't calculated again for the mean values without four-phonon scattering and with one isotope of each element, but is held at 0.71 W/(m K).", "By the fitted force constants, the lowest optical mode at Γ is 109 cm⁻¹, moving the atoms mostly along c, with 96% of its kinetic energy on Sr; and the lowest mode of the waves that double the cell, at q = (0, 1/2, 1/2), is 35 cm⁻¹, with 52% of its kinetic energy on Fe (50% on Fe1) and 45% on Sr. Under 40 cm⁻¹ the fit can be off by tens of cm⁻¹, and can hide a weak instability. A mode can be low because its atoms are heavy, so these shares needn't show which atom is held most loosely.", "At 600 K its phonons are strongly damped. Heat then also shifts their frequencies, which is left out, and can change the value by a third or more.", "A separate calculation of its harmonic spectrum, by frozen waves, found no imaginary mode at its own wavevectors."]}, "run_times": {"this_property": ["Drawing of randomly displaced supercells: 2 s on 4 vCPUs (AMD EPYC).", "r²SCAN+U single point, 44 runs (spin-polarised): from 15 s (108 atoms, 2 k-points) to 2.9 min (180 atoms, 6 k-points) on 16 vCPUs, summing to 51 min.", "PBEsol+U single point (36 atoms, 18 k-points, spin-polarised): 62 s on 4 vCPUs (AMD EPYC).", "PBEsol+U single point (36 atoms, 80 k-points, spin-polarised): 56 s on 16 vCPUs (AMD EPYC).", "PBEsol+U relaxation (36 atoms, 18 k-points, spin-polarised, 6 steps): 27 s on 16 vCPUs (AMD EPYC).", "PBEsol+U single point with band energies, 3 runs (36 atoms, 80 k-points, spin-polarised): from 43 s (bands at 7 k-points) to 99 s (bands at 47 k-points) on 16 vCPUs (AMD EPYC), summing to 3.6 min.", "PBEsol+U DFPT permittivity and Born charges with their ground state (36 atoms, 32 k-points, 256-point k-mesh for the field's response in a reduced basis, spin-polarised): 15 min on 16 vCPUs (AMD EPYC).", "phono3py and FourPhonon, phonon Boltzmann transport with three-phonon scattering and randomly sampled four-phonon processes, after a fit of force constants to given forces (18 atoms, 378 three-phonon q-points): 3.9 min on 16 vCPUs (AMD EPYC).", "Together these used 20 vCPU-hours."]}}